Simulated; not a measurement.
{"formula": "Ge2SeS", "space_group": "Pmc2_1", "property": "surface energy and band edges", "of": {"face": "(0 1 2)", "terminations": ["S, with Se at 0.35 Å and Ge at 0.54 Å beneath it as cut", "Se, with S at 0.34 Å and Ge at 0.46 Å beneath it as cut"]}, "method": {"name": "r²SCAN+rVV10 on a slab, with HSE06 for the band edges that are marked so", "program": "dft", "known_error": "In our tests on ten faces, ionisation energies were on average 0.4 eV off in HSE06 and 0.8 in r²SCAN, and up to 1.1 and 1.7 too low (MgO), and seven faces' affinities 0.3 and 0.4 eV off on average, and up to 0.9 and 1.2; the surface energy is untested."}, "notes": ["Layers, chains or molecules can stay where the learned potential left them, with forces under the limit, so the outer atoms' moves are unsure.", "The cut breaks 1.9 Ge–S (2.42 Å) and 1.9 Ge–Se (2.58 Å) bonds per nm², for the two new faces together.", "The slab's two sides differ, so its energy and stress are their means, and any pair of numbers is in the order of the terminations.", "The slab is bare and stoichiometric. A learned potential (PET-OMat) chose its cut and starting positions, from which r²SCAN+rVV10 relaxed it, with its middle held. A reconstruction may have been missed.", "The remaining notes are on the crystal's structure and ground state.", "The gap in r²SCAN+rVV10 is typically 20 to 30% too narrow, by our tests."], "caution": "Some of these results are doubtful; see the notes after them.", "values": {"mean_surface_energy_J_per_m2": 0.38, "ionisation_energy_eV": [5.51, 5.29], "electron_affinity_eV": [4.27, 4.05], "ionisation_energy_hse06_eV": [5.59, 5.37], "electron_affinity_hse06_eV": [4.04, 3.82], "mean_tensile_surface_stress_averaged_over_directions_N_per_m": 0.1, "outer_atoms_move_out_from_slab_middle_A": [{"S": -0.07}, {"Se": 0.07}]}, "measured": ["Measured on Ge2SeS (alloy, Pnma): ionisation energy 5.6 eV (XPS)."], "structure": {"cell": {"a": 3.703, "b": 4.499, "c": 10.748}, "sites": [["Ge", "2a", 0, 0.1086, 0], ["Ge", "2b", 0.5, 0.3558, 0.2485], ["Se", "2a", 0, 0.2617, 0.7685], ["S", "2b", 0.5, 0.2392, 0.4682]], "relaxed_in": "r²SCAN+rVV10", "starting_structure": "a calculated one from the Materials Project", "slab": {"atoms": 40, "thickness_A": 17.2, "surface_cell": {"a": 3.7, "b": 14.02, "gamma": 90.0}}}, "ground_state": {"method": "r²SCAN+rVV10", "program": "dft", "energy_above_hull_meV_per_atom": 31, "magnetic_order": "none"}, "notes_on_the_results": {"notes": ["Relaxing forms new Ge–S bonds of 2.45 Å in place of severed ones.", "It moves Ge atoms by up to 1.0 Å, so the values are of a face that has rearranged, and may no longer end as it was cut."]}, "run_times": {"this_property": ["The learned potential PET-OMat, first guess at the structure, which DFT may not use (8 atoms): 10 s on 4 vCPUs (Intel Xeon).", "The learned potential PET-OMat, screening and relaxations of candidate slabs, 4 runs (at most 128 atoms): from 47 s (1 face) to 2.8 min (12 faces) on 16 vCPUs, summing to 5.5 min.", "r²SCAN+rVV10 single point, 8 runs: from 10 s (8 atoms, 90 k-points) to 48 s (24 atoms, 12 k-points, cell with vacuum) on 4 vCPUs (AMD EPYC), summing to 2.9 min.", "r²SCAN+rVV10 single point, 9 runs: from 14 s (32 atoms, 6 k-points, cell with vacuum) to 99 s (40 atoms, 60 k-points, cell with vacuum) on 16 vCPUs (AMD EPYC), summing to 4.6 min.", "r²SCAN+rVV10 relaxation in a fixed cell, 6 runs (cell with vacuum): from 27 s (32 atoms, 6 k-points, 7 steps) to 89 s (48 atoms, 6 k-points, 15 steps) on 16 vCPUs (AMD EPYC), summing to 4.6 min.", "r²SCAN+rVV10 single point with band energies, 3 runs (cell with vacuum): from 54 s (40 atoms, 12 k-points, bands at 21 k-points) to 62 s (48 atoms, 8 k-points, bands at 18 k-points) on 16 vCPUs (AMD EPYC), summing to 2.9 min.", "r²SCAN+rVV10 single point with band energies, 2 runs (8 atoms, bands at 1 k-point): 9 s (36 k-points) and 12 s (96 k-points) on 4 vCPUs (AMD EPYC).", "HSE06 single point with band energies (8 atoms, 96 k-points, bands at 4 k-points): 41 s on 16 vCPUs (AMD EPYC).", "HSE06 single point, 3 runs (cell with vacuum): from 3.5 min (24 atoms, 4 k-points) to 16 min (32 atoms, 6 k-points) on 16 vCPUs (AMD EPYC), summing to 24 min.", "Together these used 12 vCPU-hours.", "These runs were for 4 cuts of its faces together."]}}